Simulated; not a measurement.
{"formula": "Mg3RhAg", "space_group": "Cmcm", "property": "relaxed structure and formation energy", "method": {"name": "r²SCAN", "program": "dft", "known_error": "On alloys and other crystals with few anions or none in our tests, it missed measured formation enthalpies by 0.05 eV per atom and volumes by 1.5% on average. Its competing phases and elements may have used any of our builds. Put on one zero, their energies agreed within 0.13 meV per atom in nine of ten, but about one magnetic run in fifty ended in another state."}, "notes": ["A learned potential took the relaxation's first steps, and DFT finished it. No distortion of lower symmetry was looked for, except any that an order of spins or orbitals brings, so the crystal may be unstable against one.", "The hull is built from a list of measured and predicted phases of these elements, in the same method. Most of those were relaxed by a learned potential and then loosely by DFT, which in a few left the potential's cell as it was.", "In our tests the cohesive energies of 22 transition metals missed by 0.4 eV per atom on average, and a compound carries its elements' errors in proportion.", "The states at the Fermi level are averaged over about 0.1 eV.", "A label such as Mg1 counts that element's sites, in the structure's order.", "The formation energy is relative to hcp Mg, fcc Rh and fcc Ag.", "Our list of phases has no other structure of this formula, so none was compared."], "structure": {"cell": {"a": 4.578, "b": 16.389, "c": 4.586}, "sites": [["Mg", "4c", 0, 0.0612, 0.25], ["Mg", "4c", 0, 0.2491, 0.25], ["Mg", "4c", 0, 0.4345, 0.25], ["Rh", "4c", 0, 0.8481, 0.25], ["Ag", "4c", 0, 0.6565, 0.25]], "relaxed_in": "r²SCAN", "before_relaxation": {"source": "a calculated one from the Alexandria database", "space_group": "Cmcm", "cell": {"a": 4.629, "b": 16.389, "c": 4.639}, "sites": [["Mg", "4c", 0, 0.0599, 0.25], ["Mg", "4c", 0, 0.2491, 0.25], ["Mg", "4c", 0, 0.4353, 0.25], ["Rh", "4c", 0, 0.8492, 0.25], ["Ag", "4c", 0, 0.6558, 0.25]]}}, "values": {"formation_energy_eV_per_atom": -0.306, "energy_above_hull_meV_per_atom": 36, "cohesive_energy_eV_per_atom": 2.99, "band_gap_eV": 0.0, "states_at_fermi_level_per_eV_per_atom": 0.37, "unenhanced_sommerfeld_coefficient_mJ_per_K2_per_mol_of_atoms": 0.87, "density_g_per_cm3": 5.48, "volume_Å3_per_atom": 17.21, "magnetic_order": "none", "dimensions_of_bonding": 3, "is_polar": false, "nearest_neighbours_Å": {"Mg–Rh": 2.69, "Mg–Ag": 2.74}, "neighbours": {"Mg1": "2 Rh at 2.73 Å, 2 Ag at 2.77 Å and 9 Mg at 3.05 to 3.24 Å", "Mg2": "4 Ag (2 at 2.75 and 2 at 2.77 Å), 4 Rh (2 at 2.79 and 2 at 2.81 Å) and 6 Mg (1 at 3.04, 1 at 3.08 and 4 at 3.24 Å)", "Mg3": "2 Rh at 2.69 Å, 2 Ag at 2.74 Å and 9 Mg at 3.04 to 3.24 Å", "Rh": "8 Mg at 2.69 to 2.81 Å and 1 Ag at 3.14 Å", "Ag": "8 Mg (2 at 2.74, 2 at 2.75 and 4 at 2.77 Å) and 1 Rh at 3.14 Å"}, "lowest_mixture_of_other_formulas": [{"formula": "Mg2Rh", "space_group": "I4/mmm", "share_of_atoms": 0.6, "formation_energy_eV_per_atom": -0.429, "structure_is_from": "the Materials Project"}, {"formula": "MgAg", "space_group": "Pm-3m", "share_of_atoms": 0.4, "formation_energy_eV_per_atom": -0.211, "structure_is_from": "the Materials Project"}], "energy_above_that_mixture_meV_per_atom": 36}, "notes_on_the_results": {"notes": ["No lower state came from starting with parallel or opposed spins."]}, "run_times": {"relaxation_and_ground_state": ["The learned potential PET-MAD, first guess at the structure, which DFT may not use (10 atoms): 12 s on 4 vCPUs (AMD EPYC).", "r²SCAN single point, 9 runs (10 atoms): from 10 s (240 k-points, light settings) to 26 s (216 k-points, spin-polarised, light settings) on 4 vCPUs (AMD EPYC), summing to 2.5 min.", "r²SCAN single point, 4 runs (20 atoms, spin-polarised, light settings): from 15 s (120 k-points) to 41 s (144 k-points) on 16 vCPUs (AMD EPYC), summing to 97 s.", "r²SCAN relaxation (10 atoms, 216 k-points, 5 steps): 9 s on 16 vCPUs (AMD EPYC).", "r²SCAN single point with band energies (10 atoms, 280 k-points, bands at 220 k-points): 11 s on 16 vCPUs (AMD EPYC).", "Together these used 42 vCPU-minutes."]}}